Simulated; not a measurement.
{"formula": "C8H4N8", "space_group": "P2_1", "property": "effective masses", "method": {"name": "r²SCAN+rVV10 without spin–orbit coupling or phonons, as the bare bands' conductivity masses, averaged over each edge's carriers at 300 K", "program": "The DFT code and BoltzTraP2 26.3.1"}, "notes": ["A carrier's mass is the harmonic mean over directions.", "The distance to the next band is the least at one k-point, among the states within 0.1 eV of the edge.", "Values are capped at 50 mₑ. A heavier mass is only rough, and the interpolation's noise can make it far too light.", "Coordinates of k are in the reciprocal axes of the conventional cell.", "The remaining notes are on the crystal's structure and ground state.", "In a crystal of molecules, the gap in r²SCAN+rVV10 was typically 35 to 45% narrower than by G₀W₀ in our tests."], "values": {"electron_mass_mₑ": 12, "electron_masses_by_direction_mₑ": {"at 22° from a": 9.9, "along b": 11, "along [101]": 18}, "electron_density_of_states_mass_mₑ": 12, "effective_density_of_conduction_states_at_300_K_per_cm3": 1e+21, "conduction_bottom_at": "near k = (0.5, 0.43, −0.04)", "distance_to_the_next_conduction_band_eV": 0.0, "hole_mass_mₑ": 3.4, "hole_masses_by_direction_mₑ": {"along a": 2.1, "along b": 2.5, "normal to the ab plane": "over 50"}, "hole_density_of_states_mass_mₑ": 6.1, "effective_density_of_valence_states_at_300_K_per_cm3": 3.7e+20, "valence_top_at": "near k = (0.5, 0.43, −0.04)", "distance_to_the_next_valence_band_eV": 0.0}, "structure": {"cell": {"a": 7.46, "b": 5.052, "c": 11.738, "beta": 104.55}, "sites": [["C", "2a", 0.0247, -0.0008, 0.2511], ["C", "2a", 0.0308, 0.8589, 0.6281], ["C", "2a", 0.0366, 0.3047, 0.8407], ["C", "2a", 0.097, 0.6803, 0.7181], ["C", "2a", 0.1565, 0.3576, 0.4334], ["C", "2a", 0.2135, 1, 0.313], ["C", "2a", 0.2786, 0.1792, 0.4046], ["C", "2a", 0.3262, 0.8048, 0.2776], ["H", "2a", 0.1259, 0.9998, 0.6054], ["H", "2a", 0.2064, 0.494, 0.5057], ["H", "2a", 0.2422, 0.6803, 0.764], ["H", "2a", 0.4229, 0.1756, 0.4527], ["N", "2a", 0.068, 0.6249, 0.1277], ["N", "2a", 0.2236, 0.311, 0.8966], ["N", "2a", 0.2452, 0.6339, 0.1907], ["N", "2a", 0.2859, 0.1187, 0.9591], ["N", "2a", 0.3638, 0.9572, 0.0167], ["N", "2a", 0.373, 0.463, 0.1732], ["N", "2a", 0.4739, 0.0304, 0.7519], ["N", "2a", 0.5037, 0.7403, 0.314]], "relaxed_in": "r²SCAN+rVV10", "starting_structure": "a measured one from the Crystallography Open Database"}, "ground_state": {"method": "r²SCAN+rVV10", "program": "dft", "energy_above_hull_meV_per_atom": 402, "magnetic_order": "none"}, "notes_on_the_results": {"notes": ["Holes, whose edge lies at a point near k = (0.5, 0.43, −0.04): 2.11 mₑ along a, 2.52 along b and 220 normal to the ab plane, with a harmonic mean of 3.42. Their density-of-states mass, with all bands and valleys, is 6.05 mₑ. At the edge's own wavevector, the next band lies 0.02 eV lower. Among the states within 0.1 eV of the edge, that vertical distance falls to zero."], "on_the_method": {"known_error": "We have no test on crystals of molecules or on bands as narrow as its electrons' and holes', whose masses depend strongly on the functional, and whose real carriers often hop as small polarons."}}, "run_times": {"this_property": ["r²SCAN+rVV10 single point with band energies, 6 runs (40 atoms, 24 k-points): from 8 s (bands at 2 k-points) to 67 s (bands at 320 k-points) on 16 vCPUs (AMD EPYC), summing to 3.4 min.", "BoltzTraP2, band interpolation and Boltzmann transport (40 atoms, 4 bands, 327 irreducible k-points): 4 s on 4 vCPUs (AMD EPYC).", "Together these used 54 vCPU-minutes."]}}